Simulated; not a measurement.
{"material": "amorphous SiO₂/largely crystalline HfO₂ with an oxide layer of 75% Sc and 25% Al", "family": "dipole layers between amorphous silica and largely crystalline hafnia", "design": {"dopant": "Sc", "codopant": "Al", "share": 25}, "added_cations_1e14_per_cm2": {"Al": 1.81, "Sc": 5.44}, "method": "Learned potentials made this structure. NEP89 quenched the two films, and PET-MAD relaxed them, and then, with every mass set to 25 u, melted the middle of the stack at 5000 K, held it at 3200 K for 4.5 ps, cooled it to 1400 K in 9 ps and then to 100 K, and relaxed it. r²SCAN at 500 eV (PAW, Γ point, dipole correction) then relaxed it for up to 12 steps, towards 0.12 eV/Å. Atoms tagged 0 stayed where the potentials put them, and those tagged 2 moved as one body. The undoped stacks' and crystalline oxides' values were calculated beforehand in the DFT code, with the same PAW files. A threshold shift is the vacuum step of a blank, which is the same stack with a layer of HfO₂, less this stack's.", "check_against_measurements": "This method missed its check: for six elements, differences between mean shifts were 0.32 V off, where 0.25 was allowed and predicting no change gives 0.44. That supports a large change's direction, and not its size. The other quantities are unchecked. Measured with Al alone, in other stacks: +40 mV for each 10¹⁴/cm² (Suarez-Segovia et al., IEEE Electron Device Letters), and +0.12 V for 0.56 nm of its oxide (Zheng et al., IEEE Transactions on Electron Devices, 2022). Measured with Sc alone, in other stacks: −0.05 V for a whole film of its oxide, with fixed charge taken out (Adachi et al., ECS Transactions 11(4), 157, 2007).", "limits": "There is no silicon channel, gate metal or fixed charge, and the layer was put at the interface by hand. The potentials have no explicit long-range electrostatics. PET-MAD's energies favour large dipoles more than r²SCAN's do, so it probably exaggerates differences between layers. The slab's free faces can set its gap. The melt's height is fixed by an assumed volume for each oxide, which the added thickness mostly repeats.", "note": "This is one small glass. Its step scatters from glass to glass by 0.6 to 1.2 V, depending on the layer, so only the mean of many is a prediction. A state's shares are as the DFT code divides it among the atoms, and another division would give other shares.", "zero_of_the_shifts": "The blank only adds HfO₂ to HfO₂, which should shift nothing, yet its vacuum step lies 0.26 ± 0.05 V from that of the stack with no layer, for an unknown cause. So the zero of these shifts is unsure by about that much, and those from the blank were mostly more negative than the measured ones. This layer's mean shift is negative from the blank and positive from the stack with no layer, so the calculation doesn't show which way it moves a threshold.", "threshold_shift_of_all_cells_V": {"mean": -0.063, "standard_error": 0.067, "cells": 127, "mean_from_the_stack_with_no_layer": 0.198}, "r2SCAN": {"vacuum_step_hafnia_less_silica_eV": -3.513, "slab_gap_eV": 2.586, "highest_filled_state_shares": {"Si": 0.04, "O": 0.95, "Hf": 0.0, "Sc": 0.02, "Al": 0.0}, "lowest_empty_state_shares": {"Si": 0.0, "O": 0.4, "Hf": 0.6, "Sc": 0.0, "Al": 0.0}, "threshold_shift_V": 2.661, "largest_force_left_eV_per_angstrom": 0.092, "dopants": {"Al": {"effective_coordination_number": 4.42, "oxygen_bond_angstrom": 1.813, "share_of_its_oxygens_on_Si": 0.44, "share_of_its_oxygens_on_Hf": 0.67}, "Sc": {"effective_coordination_number": 4.05, "oxygen_bond_angstrom": 2.013, "share_of_its_oxygens_on_Si": 0.74, "share_of_its_oxygens_on_Hf": 0.26}}, "Si_O_Si_bridges": 36, "oxygens_on_one_Si": 24, "O_O_bonds": 0}, "structure_from_the_learned_potentials": {"cell_angstrom": [10.5, 10.5, 29.0], "elements": "Si O Si O O O O O O Si O O O O Si Si O Si O Si O O O O Si O Si Si O O Si O O Si Si Si O O O Si O Si O O O Si Si Si Si O O O O O O O O O O O Si Si O O Si O O Si O O O O O O O Hf Hf O O Hf O O O Hf O O Hf O Hf O O Hf O Hf O O Hf Hf O O Hf O O Hf O O O O Hf Hf Hf O O O O O Hf O Hf O O O O O O O O Hf Hf O O O Hf Hf Hf O O O O O O Hf Hf O Sc O O Sc O O Sc O Sc O O O Al O O Al Sc Sc O O", "tags": "00010100001101010001111001111001111101100101001000011001000111011110001111212111112121212121211111221211212122221112212222211211122122121222122211111111111111111111", "positions_angstrom": [[9.522, 5.212, 6.65], [1.116, 10.161, 7.86], [8.882, 2.516, 6.643], [1.443, 8.515, 10.073], [2.77, 6.05, 5.817], [1.526, 0.99, 19.96], [8.828, 3.955, 5.866], [6.67, 3.954, 9.216], [2.35, 8.626, 5.935], [1.227, 9.735, 6.271], [9.648, 4.848, 14.685], [5.852, 3.376, 14.684], [7.623, 1.512, 6.376], [4.626, 8.372, 10.221], [9.323, 7.994, 6.589], [3.211, 4.522, 9.43], [2.025, 3.406, 5.555], [4.542, 7.228, 9.1], [2.175, 1.933, 7.606], [9.511, 5.636, 13.24], [8.821, 0.857, 11.39], [0.068, 1.113, 9.414], [10.493, 8.747, 15.71], [5.944, 7.46, 8.282], [6.15, 8.318, 6.902], [6.369, 9.433, 11.982], [5.348, 4.816, 15.194], [10.496, 8.042, 9.607], [2.698, 0.631, 9.903], [8.635, 5.38, 8.017], [1.447, 2.0, 6.148], [5.095, 7.182, 12.589], [6.099, 2.008, 11.103], [2.755, 0.823, 16.531], [10.016, 0.823, 12.718], [0.05, 8.679, 14.046], [1.71, 0.561, 5.427], [4.17, 3.252, 9.783], [3.694, 9.253, 12.44], [3.375, 7.465, 6.386], [9.518, 6.581, 5.807], [7.333, 9.989, 15.51], [7.717, 8.217, 6.482], [4.136, 5.823, 9.808], [3.365, 7.484, 8.011], [2.111, 4.739, 6.531], [0.185, 5.072, 10.647], [8.258, 4.146, 8.993], [6.875, 0.624, 7.542], [3.033, 4.495, 7.826], [9.944, 7.774, 8.096], [6.493, 5.907, 15.074], [0.965, 0.736, 12.133], [5.924, 9.937, 6.994], [8.842, 2.826, 8.241], [9.81, 7.168, 13.95], [4.935, 7.755, 5.93], [0.576, 4.932, 7.029], [10.242, 9.147, 5.901], [10.31, 6.582, 10.273], [9.231, 0.225, 9.712], [5.698, 2.666, 9.685], [5.98, 1.523, 8.534], [9.47, 9.196, 10.179], [5.002, 8.602, 11.772], [9.346, 4.219, 10.232], [9.626, 9.863, 13.43], [1.67, 0.915, 8.758], [10.326, 1.927, 6.271], [8.086, 10.448, 8.387], [1.693, 4.587, 10.127], [0.191, 5.064, 12.291], [6.482, 1.82, 17.97], [1.724, 3.475, 15.724], [1.343, 4.63, 23.568], [2.79, 2.934, 19.524], [8.348, 6.076, 22.038], [9.981, 2.009, 17.287], [4.829, 4.46, 16.763], [9.962, 8.389, 19.457], [10.227, 10.119, 18.464], [3.211, 9.87, 17.239], [6.591, 2.24, 21.562], [10.063, 1.75, 19.221], [1.336, 2.187, 23.505], [7.893, 8.817, 19.316], [3.092, 3.483, 23.144], [10.111, 7.14, 17.991], [6.593, 3.49, 23.148], [1.138, 6.116, 19.95], [4.846, 9.881, 23.565], [2.88, 6.906, 19.341], [10.09, 7.482, 21.547], [3.133, 10.221, 19.238], [8.123, 1.01, 19.873], [2.937, 1.631, 18.016], [10.244, 6.524, 15.992], [4.778, 8.359, 16.865], [6.596, 10.21, 21.751], [8.349, 9.888, 23.562], [6.532, 10.391, 18.878], [3.096, 4.954, 21.753], [1.555, 6.438, 15.512], [6.734, 6.985, 19.304], [10.093, 10.209, 21.741], [4.866, 0.72, 19.938], [3.091, 2.233, 21.557], [6.199, 10.018, 16.825], [4.846, 0.824, 22.042], [10.096, 8.736, 23.131], [1.344, 0.821, 22.03], [10.085, 2.236, 21.551], [1.831, 8.675, 19.476], [6.651, 4.897, 18.783], [8.584, 6.292, 19.926], [8.344, 2.194, 23.514], [4.846, 6.072, 22.041], [9.8, 1.966, 13.866], [3.097, 8.735, 23.135], [6.606, 7.488, 21.556], [3.1, 7.481, 21.552], [3.098, 10.206, 21.744], [4.84, 4.633, 23.573], [3.895, 1.339, 15.574], [6.323, 7.255, 17.465], [1.346, 7.44, 23.5], [4.79, 3.413, 19.636], [10.396, 3.036, 15.564], [6.841, 2.995, 19.529], [8.356, 7.444, 23.513], [6.595, 4.96, 21.759], [4.901, 8.92, 19.042], [8.344, 0.828, 22.036], [1.345, 6.067, 22.034], [10.065, 5.04, 19.047], [4.839, 2.19, 23.518], [8.811, 3.477, 19.434], [4.851, 7.44, 23.511], [8.345, 4.638, 23.569], [10.095, 4.954, 21.748], [3.39, 7.014, 17.46], [6.601, 8.738, 23.141], [10.091, 3.484, 23.14], [1.347, 9.881, 23.555], [5.725, 1.874, 15.869], [1.238, 0.67, 16.031], [6.732, 0.659, 14.502], [2.769, 5.05, 16.282], [1.474, 8.508, 13.364], [0.845, 3.443, 19.415], [6.849, 7.109, 13.621], [8.075, 5.87, 12.636], [3.266, 7.464, 13.78], [4.324, 8.37, 15.019], [7.409, 8.554, 14.867], [8.616, 0.072, 16.24], [4.86, 4.822, 18.518], [3.923, 5.448, 14.638], [10.15, 4.757, 17.097], [10.275, 10.347, 16.662], [6.878, 0.769, 12.349], [2.122, 9.859, 11.342], [4.796, 6.237, 19.86], [2.99, 4.782, 18.555]]}, "structure_after_r2SCAN": {"cell_angstrom": [10.5, 10.5, 29.0], "elements": "Si O Si O O O O O O Si O O O O Si Si O Si O Si O O O O Si O Si Si O O Si O O Si Si Si O O O Si O Si O O O Si Si Si Si O O O O O O O O O O O Si Si O O Si O O Si O O O O O O O Hf Hf O O Hf O O O Hf O O Hf O Hf O O Hf O Hf O O Hf Hf O O Hf O O Hf O O O O Hf Hf Hf O O O O O Hf O Hf O O O O O O O O Hf Hf O O O Hf Hf Hf O O O O O O Hf Hf O Sc O O Sc O O Sc O Sc O O O Al O O Al Sc Sc O O", "tags": "00010100001101010001111001111001111101100101001000011001000111011110001111212111112121212121211111221211212122221112212222211211122122121222122211111111111111111111", "positions_angstrom": [[9.522, 5.212, 6.65], [1.116, 10.161, 7.86], [8.882, 2.516, 6.643], [1.477, 8.487, 10.035], [2.77, 6.05, 5.817], [1.234, 0.845, 19.67], [8.828, 3.955, 5.866], [6.67, 3.954, 9.216], [2.35, 8.626, 5.935], [1.227, 9.735, 6.271], [9.364, 4.791, 14.464], [5.558, 3.256, 14.353], [7.623, 1.512, 6.376], [4.565, 8.458, 10.125], [9.323, 7.994, 6.589], [3.226, 4.531, 9.417], [2.025, 3.406, 5.555], [4.542, 7.228, 9.1], [2.175, 1.933, 7.606], [9.348, 5.563, 13.007], [8.755, 0.842, 11.252], [0.072, 1.108, 9.404], [10.261, 8.637, 15.493], [5.944, 7.46, 8.282], [6.15, 8.318, 6.902], [6.306, 9.418, 11.922], [5.095, 4.713, 14.854], [10.519, 8.032, 9.587], [2.693, 0.645, 9.914], [8.635, 5.38, 8.017], [1.447, 2.0, 6.148], [4.977, 7.16, 12.383], [6.072, 2.034, 11.088], [2.476, 0.68, 16.227], [9.882, 0.785, 12.582], [-0.132, 8.593, 13.831], [1.71, 0.561, 5.427], [4.169, 3.256, 9.762], [3.611, 9.252, 12.366], [3.375, 7.465, 6.386], [9.518, 6.581, 5.807], [7.065, 9.855, 15.327], [7.717, 8.217, 6.482], [4.145, 5.832, 9.822], [3.365, 7.484, 8.011], [2.111, 4.739, 6.531], [0.204, 5.057, 10.592], [8.258, 4.146, 8.993], [6.875, 0.624, 7.542], [3.033, 4.495, 7.826], [9.944, 7.774, 8.096], [6.27, 5.769, 14.745], [0.878, 0.754, 12.148], [5.924, 9.937, 6.994], [8.842, 2.826, 8.241], [9.567, 7.114, 13.71], [4.935, 7.755, 5.93], [0.576, 4.932, 7.029], [10.242, 9.147, 5.901], [10.324, 6.577, 10.269], [9.232, 0.209, 9.65], [5.691, 2.678, 9.658], [5.98, 1.523, 8.534], [9.514, 9.198, 10.168], [4.923, 8.642, 11.672], [9.365, 4.2, 10.21], [9.47, 9.815, 13.26], [1.67, 0.915, 8.758], [10.326, 1.927, 6.271], [8.086, 10.448, 8.387], [1.719, 4.591, 10.125], [0.164, 5.029, 12.241], [6.176, 1.684, 17.679], [1.464, 3.349, 15.473], [1.027, 4.48, 23.269], [2.488, 2.787, 19.209], [8.032, 5.925, 21.739], [9.715, 1.889, 17.019], [4.568, 4.348, 16.434], [9.671, 8.277, 19.178], [9.965, 9.999, 18.213], [2.922, 9.726, 16.948], [6.275, 2.089, 21.263], [9.761, 1.61, 18.933], [1.02, 2.036, 23.206], [7.591, 8.667, 19.034], [2.776, 3.332, 22.845], [9.795, 7.019, 17.744], [6.277, 3.339, 22.849], [0.838, 5.956, 19.664], [4.53, 9.73, 23.265], [2.574, 6.749, 19.041], [9.774, 7.332, 21.248], [2.83, 10.07, 18.941], [7.813, 0.861, 19.587], [2.632, 1.485, 17.712], [9.947, 6.444, 15.751], [4.483, 8.219, 16.59], [6.28, 10.059, 21.452], [8.033, 9.737, 23.263], [6.24, 10.238, 18.594], [2.78, 4.803, 21.453], [1.249, 6.31, 15.309], [6.427, 6.829, 19.007], [9.776, 10.058, 21.442], [4.55, 0.595, 19.647], [2.775, 2.082, 21.257], [5.89, 9.852, 16.589], [4.53, 0.674, 21.743], [9.78, 8.586, 22.831], [1.028, 0.67, 21.73], [9.768, 2.086, 21.252], [1.534, 8.521, 19.186], [6.345, 4.747, 18.476], [8.26, 6.121, 19.652], [8.028, 2.044, 23.215], [4.53, 5.921, 21.742], [9.487, 1.905, 13.7], [2.781, 8.584, 22.835], [6.29, 7.337, 21.257], [2.783, 7.33, 21.253], [2.782, 10.055, 21.445], [4.524, 4.482, 23.273], [3.624, 1.197, 15.288], [6.023, 7.101, 17.184], [1.029, 7.289, 23.201], [4.48, 3.284, 19.335], [10.126, 2.992, 15.341], [6.525, 2.854, 19.228], [8.039, 7.293, 23.214], [6.279, 4.81, 21.46], [4.592, 8.779, 18.788], [8.028, 0.678, 21.737], [1.029, 5.916, 21.735], [9.752, 4.892, 18.782], [4.523, 2.039, 23.219], [8.499, 3.329, 19.146], [4.535, 7.29, 23.212], [8.029, 4.487, 23.27], [9.778, 4.804, 21.449], [3.105, 6.868, 17.184], [6.285, 8.587, 22.841], [9.775, 3.333, 22.841], [1.031, 9.73, 23.256], [5.431, 1.805, 15.594], [0.96, 0.532, 15.742], [6.523, 0.567, 14.355], [2.508, 4.941, 15.962], [1.294, 8.403, 13.158], [0.546, 3.304, 19.145], [6.74, 7.007, 13.343], [7.945, 5.758, 12.324], [3.095, 7.351, 13.446], [4.079, 8.21, 14.768], [7.183, 8.432, 14.673], [8.316, -0.11, 16.139], [4.56, 4.675, 18.196], [3.67, 5.355, 14.314], [9.85, 4.636, 16.848], [10.009, 10.236, 16.402], [6.846, 0.764, 12.256], [2.039, 9.885, 11.303], [4.487, 6.077, 19.563], [2.691, 4.627, 18.228]]}, "run_times": ["melt and quench of 2 cells with the learned potential PET-MAD, 64 runs (164 atoms): 2,057 to 5,938 s each on 4 vCPUs (AMD EPYC, Intel Xeon).", "r²SCAN relaxation, 128 runs (164 atoms): 103 to 852 s each on 16 vCPUs (AMD EPYC, Intel Xeon).", "HSE06 single point, 4 runs (164 atoms): 403 to 654 s each on 16 vCPUs (AMD EPYC)."]}